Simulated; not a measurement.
{"formula": "MnAsSe4", "space_group": "C2/m", "property": "shifts of the vibrations at Γ with pressure", "method": {"name": "harmonic modes at Γ, from force constants by displacements in r²SCAN+rVV10, in cells with 2% less and more volume, with the shape and atoms relaxed, in the same magnetic order", "program": "The DFT code, with our own scripts for the modes and their slopes", "known_error": "In our only test on a metal, Sb, the slope was nearly twice the measured one, while in 14 insulators without moments, half of 62 measured slopes, all under 10 cm⁻¹ per GPa, were met within 0.4."}, "notes": ["A Grüneisen parameter is −d ln ν/d ln V, and a slope is that times the frequency over the bulk modulus, both at zero pressure and 0 K.", "In our tests, two codes' Grüneisen parameters differed by up to 0.15 for lines above 170 cm⁻¹, and mostly by up to 0.4 for those from 90 to 150, and none under 90 was compared. For a line near 90 cm⁻¹ that pressure softens fast, they were −5.9 and −4.4.", "In our tests on 20 non-magnetic metals in r²SCAN, 1.5 times the k-points along each axis changed the highest line's Grüneisen parameter by 3% or less in 18, and by 10 and 14% in the other two.", "The cell's angles change too, so the axes' changes needn't add up to the volume's.", "The k-points can move a metal's low modes far: in our tests a denser mesh raised one by half in one metal, and made a large imaginary one real in another.", "The remaining notes are on the crystal's structure and ground state.", "Without a U, r²SCAN+rVV10 can turn an insulating sulfide or selenide with moments into a metal, as r²SCAN did GaV₄S₈ in our tests, though most such metals had no gap in HSE06 either.", "r²SCAN+rVV10 can give a metal moments that are too large, or that the real one lacks, and can choose the wrong order."], "caution": "Some of these results are doubtful; see the notes after them.", "values": {"highest_mode_slope_cm-1_per_GPa": 2.7, "highest_mode_gruneisen_parameter": 0.28, "least_gruneisen_parameter_of_modes_from_50_cm-1": -0.2, "modes": [{"frequency_cm-1": 92, "symmetry": "Au", "allowed_in": "infrared", "gruneisen_parameter": -0.2, "slope_cm-1_per_GPa": -0.6, "kinetic_energy_and_motion": "Se 69%, As 21%"}, {"frequency_cm-1": 93, "symmetry": "Bu", "allowed_in": "infrared", "gruneisen_parameter": 0.9, "slope_cm-1_per_GPa": 2.8, "kinetic_energy_and_motion": "Se 69%, As 18%"}, {"frequency_cm-1": 136, "symmetry": "Au", "allowed_in": "infrared", "gruneisen_parameter": 0.9, "slope_cm-1_per_GPa": 4.0, "kinetic_energy_and_motion": "As 62%, Se 38%; stretches As–Se"}, {"frequency_cm-1": 139, "symmetry": "Bg", "allowed_in": "Raman", "gruneisen_parameter": 0.4, "slope_cm-1_per_GPa": 1.6, "kinetic_energy_and_motion": "Se 100%"}, {"frequency_cm-1": 142, "symmetry": "Bu", "allowed_in": "infrared", "gruneisen_parameter": -0.1, "slope_cm-1_per_GPa": -0.5, "kinetic_energy_and_motion": "Se 83%"}, {"frequency_cm-1": 144, "symmetry": "Bg", "allowed_in": "Raman", "gruneisen_parameter": 0.5, "slope_cm-1_per_GPa": 2.6, "kinetic_energy_and_motion": "Se 100%"}, {"frequency_cm-1": 157, "symmetry": "Ag", "allowed_in": "Raman", "gruneisen_parameter": 0.5, "slope_cm-1_per_GPa": 2.4, "kinetic_energy_and_motion": "Se 100%"}, {"frequency_cm-1": 158, "symmetry": "Ag", "allowed_in": "Raman", "gruneisen_parameter": 0.6, "slope_cm-1_per_GPa": 3.2, "kinetic_energy_and_motion": "Se 100%"}, {"frequency_cm-1": 175, "symmetry": "Ag", "allowed_in": "Raman", "gruneisen_parameter": 0.11, "slope_cm-1_per_GPa": 0.7, "kinetic_energy_and_motion": "Se 100%"}, {"frequency_cm-1": 178, "symmetry": "Bu", "allowed_in": "infrared", "gruneisen_parameter": 0.67, "slope_cm-1_per_GPa": 3.9, "kinetic_energy_and_motion": "As 59%, Se 34%; stretches As–Se"}, {"frequency_cm-1": 183, "symmetry": "Ag", "allowed_in": "Raman", "gruneisen_parameter": 0.5, "slope_cm-1_per_GPa": 3.0, "kinetic_energy_and_motion": "Se 100%"}, {"frequency_cm-1": 201, "symmetry": "Bu", "allowed_in": "infrared", "gruneisen_parameter": 0.51, "slope_cm-1_per_GPa": 3.4, "kinetic_energy_and_motion": "As 43%, Se 32%, Mn 25%; stretches As–Se"}, {"frequency_cm-1": 224, "symmetry": "Au", "allowed_in": "infrared", "gruneisen_parameter": 0.42, "slope_cm-1_per_GPa": 3.1, "kinetic_energy_and_motion": "Mn 78%, Se 22%; stretches Mn–Se"}, {"frequency_cm-1": 283, "symmetry": "Bu", "allowed_in": "infrared", "gruneisen_parameter": 0.22, "slope_cm-1_per_GPa": 2.1, "kinetic_energy_and_motion": "Mn 69%, As 17%; stretches Mn–Se"}, {"frequency_cm-1": 297, "symmetry": "Bu", "allowed_in": "infrared", "gruneisen_parameter": 0.28, "slope_cm-1_per_GPa": 2.7, "kinetic_energy_and_motion": "Mn 58%, Se 27%, As 15%; stretches Mn–Se"}], "bulk_modulus_GPa": 30, "percent_change_of_axes_for_1_percent_of_volume": {"a": 0.77, "b": 0.12, "c": 0.1}}, "structure": {"cell": {"a": 12.025, "b": 3.58, "c": 6.277, "beta": 99.12}, "sites": [["Mn", "2a", 0, 0, 0], ["As", "2d", 0, 0.5, 0.5], ["Se", "4i", 0.124, 0, 0.3515], ["Se", "4i", 0.3813, 0, 0.1194]], "relaxed_in": "r²SCAN+rVV10", "starting_structure": "a calculated one from the Alexandria database"}, "ground_state": {"method": "r²SCAN+rVV10", "program": "dft", "energy_above_hull_meV_per_atom": 46, "magnetic_order": "ferromagnetic"}, "notes_on_the_results": {"notes": ["If it's really a metal, free electrons largely hide the infrared lines.", "A separate calculation of its harmonic spectrum, by frozen waves, found no imaginary mode at its own wavevectors."]}, "run_times": {"this_property": ["r²SCAN+rVV10 relaxation in a fixed cell, 7 runs (6 atoms, 756 k-points, spin-polarised): from 29 s (2 steps) to 56 s (4 steps) on 16 vCPUs (AMD EPYC), summing to 4.7 min.", "r²SCAN+rVV10 finite-difference Γ-point phonons with their ground state, 3 runs (6 atoms, 756 k-points, spin-polarised): 8.4 to 18 min each on 16 vCPUs, summing to 41 min.", "Together these used 12 vCPU-hours."]}}